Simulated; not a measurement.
{"formula": "ZrMnSb", "space_group": "Pnma", "property": "relaxed structure and formation energy", "method": {"name": "r²SCAN", "program": "dft", "known_error": "On magnetic metals in our tests, it missed measured formation enthalpies by 0.08 eV per atom and volumes by 2% on average. Its competing phases and elements may have used any of our builds. Put on one zero, their energies agreed within 0.13 meV per atom in nine of ten, but about one magnetic run in fifty ended in another state."}, "notes": ["A learned potential took the relaxation's first steps, and DFT finished it. No distortion of lower symmetry was looked for, except any that an order of spins or orbitals brings, so the crystal may be unstable against one.", "The values with spin–orbit coupling rest on a further run, with no atom moved and the spins started along c. All the others leave it out.", "The hull is built from a list of measured and predicted phases of these elements, in the same method. Most of those were relaxed by a learned potential and then loosely by DFT, which in a few left the potential's cell as it was.", "In our tests the cohesive energies of 22 transition metals missed by 0.4 eV per atom on average, and a compound carries its elements' errors in proportion.", "The states at the Fermi level are averaged over about 0.1 eV.", "The formation energy is relative to ω-Zr (lower in r²SCAN than its usual form), antiferromagnetic δ-Mn (lower in r²SCAN than its usual form) and rhombohedral Sb.", "Our list of phases has no other structure of this formula, so none was compared.", "r²SCAN can give a metal moments that are too large, or that the real one lacks, and can choose the wrong order.", "r²SCAN's large moments on Mn made several metals' volumes over 5% too large in our tests."], "values": {"formation_energy_eV_per_atom": -0.529, "energy_above_hull_meV_per_atom": 14, "cohesive_energy_eV_per_atom": 4.35, "band_gap_eV": 0.0, "states_at_fermi_level_per_eV_per_atom": 0.52, "unenhanced_sommerfeld_coefficient_mJ_per_K2_per_mol_of_atoms": 1.21, "density_g_per_cm3": 7.51, "volume_Å3_per_atom": 19.74, "magnetic_order": "antiferromagnetic", "kind_of_order_is_decided_in_this_method": true, "net_moment_μB_per_formula_unit": 0.0, "formation_energy_with_spin_orbit_eV_per_atom": -0.527, "band_gap_with_spin_orbit_eV": 0.0, "states_at_fermi_level_with_spin_orbit_per_eV_per_atom": 0.52, "dimensions_of_bonding": 3, "is_polar": false, "nearest_neighbours_Å": {"Mn–Sb": 2.68, "Zr–Sb": 2.93}, "neighbours": {"Zr": "5 Sb (2 at 2.93, 1 at 2.97 and 2 at 2.98 Å), 6 Mn at 3.22 to 3.39 Å and 4 Zr (2 at 3.51 and 2 at 3.76 Å)", "Mn": "4 Sb (2 at 2.68, 1 at 2.69 and 1 at 2.72 Å), 2 Mn at 2.97 Å and 6 Zr at 3.22 to 3.39 Å [distorted cuboctahedron]", "Sb": "4 Mn (2 at 2.68, 1 at 2.69 and 1 at 2.72 Å) and 5 Zr (2 at 2.93, 1 at 2.97 and 2 at 2.98 Å)"}, "lowest_mixture_of_other_formulas": [{"formula": "ZrSb", "space_group": "Cmcm", "share_of_atoms": 0.667, "formation_energy_eV_per_atom": -0.814, "structure_is_from": "the Materials Project"}, {"formula": "Mn", "share_of_atoms": 0.333}], "energy_above_that_mixture_meV_per_atom": 14}, "structure": {"cell": {"a": 7.057, "b": 4.067, "c": 8.255}, "sites": [["Zr", "4c", 0.0344, 0.25, 0.1705], ["Mn", "4c", 0.1363, 0.25, 0.5594], ["Sb", "4c", 0.2606, 0.25, 0.8674]], "relaxed_in": "r²SCAN", "before_relaxation": {"source": "a guess, made by putting other elements into another crystal's structure, and relaxing or resizing it with learned potentials", "space_group": "Pnma", "cell": {"a": 7.038, "b": 4.127, "c": 8.137}, "sites": [["Zr", "4c", 0.0367, 0.25, 0.1869], ["Mn", "4c", 0.1286, 0.25, 0.5542], ["Sb", "4c", 0.2503, 0.25, 0.8715]]}}, "notes_on_the_results": {"notes": ["Against the structure on which the magnetic orders were first compared, the lowest one's relaxation shifts atoms by up to 0.15 Å."]}, "run_times": {"relaxation_and_ground_state": ["The learned potential PET-OMat, first guess at the structure, which DFT may not use (12 atoms): 9 s on 4 vCPUs (Intel Xeon).", "r²SCAN single point (12 atoms, 54 k-points, spin-polarised): 53 s on 4 vCPUs (Intel Xeon).", "r²SCAN single point (12 atoms, 200 k-points, spin-polarised, light settings): 10 s on 16 vCPUs (AMD EPYC).", "r²SCAN relaxation, 4 runs (12 atoms, 168 k-points, spin-polarised): from 23 s (5 steps) to 74 s (7 steps) on 16 vCPUs (Intel Xeon), summing to 3.2 min.", "r²SCAN single point, 18 runs (spin-polarised): from 7 s (12 atoms, 200 k-points, light settings) to 77 s (48 atoms, 54 k-points, light settings) on 16 vCPUs, summing to 7.5 min.", "r²SCAN single point with band energies (12 atoms, 360 k-points, bands at 285 k-points, spin-polarised): 67 s on 16 vCPUs (Intel Xeon).", "r²SCAN single point with density of states (12 atoms, 72 k-points, 576-point k-mesh for the density of states, spin-polarised): 26 s on 16 vCPUs (Intel Xeon).", "r²SCAN+SOC single point with density of states (12 atoms, 72 k-points, 576-point k-mesh for the density of states): 71 s on 16 vCPUs (Intel Xeon).", "Together these used 3.7 vCPU-hours."]}}